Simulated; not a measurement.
{"formula": "Mg2GeSe4", "space_group": "Pnma", "property": "relaxed structure and ground state", "method": {"name": "AM05", "program": "VASP 6.6.1", "in_general": "The crystal is relaxed with density functional theory in VASP, a plane-wave PAW code, using AM05, a GGA functional, with spin. DFT starts from a learned potential's guess (PET-MAD or PET-OMat) where that lies near the starting structure, and from the starting structure too where the guess goes far. A few collinear magnetic orders are tried wherever a moment survives, and the relaxation keeps the starting symmetry unless such an order lowers it. All this is at 0 K, for perfectly ordered crystals, without zero-point energy, spin–orbit coupling, a Hubbard U or long-range dispersion forces. VASP gives the energies, forces and stresses, and our own optimiser moves the atoms and the cell, with the stress corrected for the finite cutoff."}, "structure": {"cell": {"a": 13.496, "b": 7.86, "c": 6.322}, "sites": [["Mg", "4a", 0, 0, 0], ["Mg", "4c", 0.2314, 0.25, 0.4967], ["Ge", "4c", 0.4116, 0.25, 0.9099], ["Se", "4c", 0.0712, 0.25, 0.7491], ["Se", "4c", 0.4069, 0.25, 0.2803], ["Se", "8d", 0.1686, 0.5159, 0.2437]], "relaxed_in": "AM05", "starting_structure": "a calculated one from the Materials Project", "before_relaxation": {"space_group": "Pnma", "cell": {"a": 13.5, "b": 7.854, "c": 6.338}, "sites": [["Mg", "4a", 0, 0, 0], ["Mg", "4c", 0.2308, 0.25, 0.4973], ["Ge", "4c", 0.4114, 0.25, 0.9104], ["Se", "4c", 0.0708, 0.25, 0.7481], ["Se", "4c", 0.4071, 0.25, 0.2784], ["Se", "8d", 0.1681, 0.5156, 0.245]]}}, "values": {"volume_Å3_per_atom": 23.95, "density_g_per_cm3": 4.33, "formation_energy_eV_per_atom": -0.82, "band_gap_eV": 1.46, "least_direct_gap_eV": 1.62, "magnetic_order": "none"}, "notes_on_the_results": {"notes": ["Relaxed Mg₂GeSe₄: space group Pnma, 28 atoms in the primitive cell, 23.95 Å³ per atom, 4.33 g/cm³", "Neighbours: Mg1 has 6 Se (2 at 2.70, 2 at 2.71 and 2 at 2.75 Å) [MgSe₆ octahedron, angles 83 to 97°]. Mg2 has 6 Se at 2.69 to 2.77 Å [MgSe₆ octahedron, angles 82 to 98°]. Ge has 4 Se (1 at 2.34 and 3 at 2.38 Å) [GeSe₄ tetrahedron, angles 101 to 117°]. Se1 has 1 Ge at 2.38 Å and 3 Mg (1 at 2.69 and 2 at 2.70 Å). Se2 has 1 Ge at 2.34 Å and 3 Mg (2 at 2.71 and 1 at 2.74 Å). Se3 has 1 Ge at 2.38 Å and 3 Mg (1 at 2.75, 1 at 2.76 and 1 at 2.77 Å). The shortest Mg–Ge distance is 3.46 Å and Mg–Mg 3.93 Å.", "Formation energy: −0.820 eV per atom, from hcp Mg (space group P6_3/mmc), Ge (space group Fd-3m) and trigonal Se (space group P3_121).", "Magnetism: no moments survive from a start with parallel spins.", "Band gap (AM05): 1.46 eV, indirect, from Γ to a point near k = (0, 0, 0.33). The least direct gap is 1.62 eV, at a point near k = (0, 0, 0.31). Here k is in the reciprocal axes of the conventional cell."]}, "run_times": {"this_calculation": ["The learned potential PET-MAD, first guess at the structure, which DFT may not use (28 atoms): 11 s on 4 vCPUs (Intel Xeon).", "VASP, AM05 single point, 2 runs (28 atoms): 1.7 min (8 k-points, spin-polarised, light settings) and 3.7 min (36 k-points) on 32 vCPUs.", "The learned potential PET-OMat, finite-difference Hessian to precondition DFT's relaxation (28 atoms): 13 s on 4 vCPUs (Intel Xeon).", "VASP, AM05 relaxation (28 atoms, 8 k-points, 3 steps): 2.2 min on 32 vCPUs (Intel Xeon).", "VASP, AM05 single point with band energies (28 atoms, 18 k-points, bands at 60 k-points): 10 min on 32 vCPUs (AMD EPYC).", "Together these used 9.5 vCPU-hours."]}}